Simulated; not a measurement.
{"formula": "Rb3KAu6S5", "space_group": "P31m", "property": "spin–orbit splittings at the band edges", "method": {"name": "r²SCAN with spin–orbit coupling", "program": "dft", "known_error": "In our tests on 11 semiconductors with no atom heavier than tellurium, r²SCAN's split-off energies were typically 5% under the measured ones (in Carrier and Wei, arXiv:cond-mat/0403409), while its gaps are usually too narrow, and its spin splittings have had only one test against measurement (Sakano et al., arXiv:1205.3005)."}, "notes": ["The bands, and so the gap, were made self-consistent with spin–orbit coupling, with no atom moved.", "Coordinates of k are in the reciprocal axes of the conventional cell.", "The remaining notes are on the crystal's structure and ground state.", "The gap in r²SCAN+rVV10 is typically 20 to 30% too narrow, by our tests."], "structure": {"cell": {"a": 10, "c": 4.896}, "sites": [["Rb", "3c", 0.406, 0, 0], ["K", "1a", 0, 0, 0.3145], ["Au", "6d", 0.1722, 0.725, 0.524], ["S", "2b", "1/3", "2/3", 0.274], ["S", "3c", 0.7646, 0, 0.7773]], "relaxed_in": "r²SCAN+rVV10", "starting_structure": "a calculated one, made by putting other elements into a structure from the Materials Project or the Crystallography Open Database and relaxing it with the learned potential PET-OMat"}, "values": {"r²SCAN_gap_without_the_coupling_eV": 2.36, "r²SCAN_gap_with_the_coupling_eV": 2.26, "valence_top_at": "M", "conduction_bottom_at": "near k = (0.66, −0.33, 0.04)", "valence_spin_splitting_meV": 0, "valence_spin_splitting_coefficient_α_eV_Å": 0.08, "conduction_spin_splitting_meV": 1}, "ground_state": {"method": "r²SCAN+rVV10", "program": "dft", "energy_above_hull_meV_per_atom": 24, "magnetic_order": "none"}, "notes_on_the_results": {"notes": ["Without the coupling, neither edge is a threefold level that lies clear of the other bands, so no split-off energy is given.", "Spins at the valence edge: the band's two branches lie within 1 meV of each other. Near M they part by 2αk, with a linear coefficient α of 0.08 eV Å roughly along [0 1 −3], under 0.05 along [2 1 0], and next to nothing at right angles to both. The spins turn the opposite way to k as k goes round the point, in Dresselhaus's pattern. Their component along any one axis makes up at most 83% of their squared length, with each direction of k weighted by its splitting squared. The points that are equivalent to it, or nearly, have other axes, and over them all the share is 43%. Rashba's pattern makes up 13% of the spins' squared length, with the same weights.", "Spins at the conduction edge: the band's two branches lie 1.2 meV apart. The edge is a valley away from the k-points at which time reversal makes them meet, so it has no linear coefficient. Of such points the band comes nearest to the edge at M, 159 meV higher, near which its branches part by 2αk, with α of 0.15 eV Å along [0 1 −1], 0.09 along [2 1 0], and next to nothing at right angles to both."]}, "run_times": {"this_property": ["r²SCAN single point, 2 runs (15 atoms): 17 s (24 k-points) and 46 s (128 k-points) on 4 vCPUs (Intel Xeon).", "r²SCAN single point with band energies, 3 runs (15 atoms, 24 k-points): from 31 s (bands at 19 k-points) to 41 s (bands at 24 k-points) on 4 vCPUs (Intel Xeon), summing to 1.9 min.", "r²SCAN+SOC single point with band energies (15 atoms, 24 k-points, with a search for the band edges over many further k-points): 2.6 min on 16 vCPUs (Intel Xeon).", "Together these used 53 vCPU-minutes."]}}